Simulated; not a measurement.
{"formula": "BaFeB", "space_group": "P4/nmm", "property": "orbital make-up of the electronic states", "method": {"name": "r²SCAN+rVV10, with Löwdin's projections of the states", "program": "our DFT code", "known_error": "In our tests on 61 crystals, our DFT code and VASP agreed within 0.05 eV on a centre and 1 point on a share nine times in ten, but another choice of orbitals often changes a share by 10 to 60% of itself, and typically moves a centre by 0.1 eV, or by 0.3 for an early metal's d and 0.7 for a metal's p."}, "notes": ["Our DFT code projects the states on free atoms' orbitals, made orthogonal by Löwdin's method, and our own script averages over energy, so counts and shares are approximate.", "A shell's centre is the mean energy of the middle 80% of its filled states, over all its element's atoms, and its marks are the means around their 10% and 90% points. Its count includes its share of the bonds, so a formally empty shell has one too.", "Energies are from the Fermi level, and states are counted down to −12 eV, or −17 for Ba 5p and B 2p. A shell may have gaps between its marks, so its centre is a mean and needn't be a level. Weight in a distant band can pull a mark far out, and the centre too.", "Densities of states are of both spins, and are converged to about 5%, except beside narrow peaks and in dips. Those at the Fermi level are averaged over about 0.1 eV, so beside a steep edge they take in its tail.", "The rest of the states lies in shells that aren't named, such as most elements' outer s, or in no orbital, as between the atoms. Most metals' empty p shells aren't projected on, so their neighbours' counts and shares take in part of that weight.", "The empty d shell of Ba is projected on for the shares, and not for the counts.", "The d shell of Ba is wide enough to take in part of the neighbours' states, so its weight at the Fermi level can be too high.", "These states are calculated without spin–orbit coupling, which would split Ba 5p.", "The remaining notes are on the crystal's structure and ground state.", "r²SCAN puts the magnetic metals Cr, Fe and Co too low in energy beside many of their compounds, so one that has been made can seem unstable, most of all where that element is among its competing phases.", "r²SCAN+rVV10 can give a metal moments that are too large, or that the real one lacks, and can choose the wrong order."], "structure": {"origin_choice": 2, "cell": {"a": 3.719, "c": 9.584}, "sites": [["Ba", "2c", 0.25, 0.25, 0.2844], ["Fe", "2a", 0.75, 0.25, 0], ["B", "2c", 0.25, 0.25, 0.9256]], "relaxed_in": "r²SCAN+rVV10", "starting_structure": "a guess, made by putting other elements into a known structure and scaling its cell"}, "values": {"filled_shells": {"Ba 5p": {"electrons_per_atom": 6.0, "centre_eV": -14.1, "lower_mark_eV": -14.7, "upper_mark_eV": -13.6}, "Fe 3d": {"electrons_per_atom": 6.9, "centre_eV": -2.39, "lower_mark_eV": -4.6, "upper_mark_eV": -0.8}, "B 2p": {"electrons_per_atom": 2.8, "centre_eV": -3.03, "lower_mark_eV": -5.6, "upper_mark_eV": -1.4}}, "states_at_the_fermi_level_per_eV_per_atom": 0.61, "mean_states_per_eV_per_atom_in_ranges_from_the_fermi_level": {"−1.5 to 0 eV": 0.68, "−0.3 to 0 eV": 0.72, "0 to 0.3 eV": 0.58, "0 to 1.5 eV": 0.78}, "shares_at_the_fermi_level_percent": {"Fe 3d": 47, "Ba 5d": 38, "B 2p": 6, "the rest": 8}, "states_at_the_fermi_level_per_eV_per_atom_of_its_element": {"Ba 5d": 0.7, "Fe 3d": 0.87, "B 2p": 0.12}}, "ground_state": {"method": "r²SCAN+rVV10", "program": "our DFT code", "energy_above_hull_meV_per_atom": 193, "magnetic_order": "antiferromagnetic"}, "notes_on_the_results": {"notes": ["Within 1.5 eV of the Fermi level the density of states, per eV and atom and averaged over about 0.1 eV, is highest (1.23) at +0.75 eV. Within 1.5 eV of the Fermi level it is lowest (0.42) at −0.65 eV."]}, "run_times": {"this_property": ["Our DFT code, r²SCAN+rVV10 single point with density of states, 2 runs (12 atoms, 392 k-points, 35×35×35 k-mesh for the density of states, spin-polarised): 8.2 to 9.2 min each on 16 vCPUs (Intel Xeon).", "Of these, the runs added for the analysis of the shells (methods run: r²SCAN+rVV10) used 2.5 vCPU-hours.", "Of these, the runs added for the analysis of the Fermi level (methods run: r²SCAN+rVV10) used 2.2 vCPU-hours.", "A calculation may also rest on runs that weren't added for it."]}}